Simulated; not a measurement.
{"formula": "Cu2AuF8", "space_group": "P-1", "property": "relaxed structure and formation energy", "method": {"name": "r²SCAN+rVV10", "program": "our DFT code", "known_error": "On layered crystals in our tests, it missed measured formation enthalpies by 0.08 eV per atom and volumes by 1.9% on average; but in 131 F-rich crystals, r²SCAN+rVV10, mostly without a U, made every volume smaller than the measured one, by 6% on average. Its competing phases and elements may have used any of our builds. Put on one zero, their energies agreed within 0.13 meV per atom in nine of ten, but about one magnetic run in fifty ended in another state."}, "notes": ["The hull is built from a list of measured and predicted phases of these elements, in the same method. Most of those were relaxed by a learned potential and then loosely by DFT, which in a few left the potential's cell as it was.", "In our tests the cohesive energies of 22 transition metals missed by 0.4 eV per atom on average, and a compound carries its elements' errors in proportion.", "The states at the Fermi level are averaged over about 0.1 eV.", "A label such as F1 counts that element's sites, in the structure's order.", "The formation energy is relative to fcc Cu, fcc Au and F₂ molecules.", "Our list of phases has no other structure of this formula, so none was compared.", "Without a U, r²SCAN+rVV10 can turn an insulating oxide or halide with moments into a metal.", "r²SCAN+rVV10 can give a metal moments that are too large, or that the real one lacks, and can choose the wrong order."], "structure": {"cell": {"a": 5.025, "b": 5.269, "c": 5.693, "alpha": 83.41, "beta": 89.42, "gamma": 70.36}, "sites": [["Cu", "2i", 0.2457, 0.4995, 0.6283], ["Au", "1a", 0, 0, 0], ["F", "2i", 0.1356, 0.2838, 0.4183], ["F", "2i", 0.1815, 0.2691, 0.9093], ["F", "2i", 0.3035, 0.7386, 0.8464], ["F", "2i", 0.3682, 0.7026, 0.3585]], "relaxed_in": "r²SCAN+rVV10", "before_relaxation": {"source": "a calculated one from the Alexandria database", "space_group": "C2/m", "cell": {"a": 8.212, "b": 7.453, "c": 5.145, "beta": 103.09}, "sites": [["Cu", "4i", 0.3236, 0, 0.508], ["Au", "2a", 0, 0, 0], ["F", "4i", 0.1954, 0, 0.7525], ["F", "4i", 0.459, 0, 0.2563], ["F", "8j", 0.1417, 0.1689, 0.2534]]}}, "values": {"formation_energy_eV_per_atom": -1.531, "energy_above_hull_meV_per_atom": 30, "cohesive_energy_eV_per_atom": 3.27, "band_gap_eV": 0.0, "states_at_fermi_level_per_eV_per_atom": 0.45, "unenhanced_sommerfeld_coefficient_mJ_per_K2_per_mol_of_atoms": 1.07, "density_g_per_cm3": 5.61, "volume_Å3_per_atom": 12.81, "magnetic_order": "ferromagnetic", "kind_of_order_is_decided_in_this_method": true, "net_moment_μB_per_formula_unit": 3.0, "formation_energy_with_spin_orbit_eV_per_atom": -1.541, "band_gap_with_spin_orbit_eV": 0.0, "states_at_fermi_level_with_spin_orbit_per_eV_per_atom": 0.48, "dimensions_of_bonding": 3, "is_polar": false, "nearest_neighbours_Å": {"Cu–F": 1.87, "Au–F": 1.95}, "neighbours": {"Cu": "6 F at 1.87 to 1.99 Å [CuF₆ octahedron, angles 81 to 96°]", "Au": "6 F (2 at 1.95, 2 at 1.96 and 2 at 2.73 Å) [AuF₄ square; 2 more F at 3.15 Å]", "F1": "2 Cu at 1.88 and 1.94 Å (98° apart)", "F2": "1 Au at 1.95 Å and 1 Cu at 1.99 Å (Au–F–Cu 141°)", "F3": "1 Au at 1.96 Å and 1 Cu at 1.96 Å (Au–F–Cu 125°)", "F4": "2 Cu at 1.87 and 1.98 Å (99° apart) and 1 Au at 2.73 Å"}, "shortest_distances_of_other_pairs_Å": {"Cu–Cu": 2.88, "Cu–Au": 3.46}, "lowest_mixture_of_other_formulas": [{"formula": "CuAu2F8", "space_group": "P2_1/c", "share_of_atoms": 0.5, "formation_energy_eV_per_atom": -1.382, "structure_is_by_analogy": true}, {"formula": "CuF3", "space_group": "R-3c", "share_of_atoms": 0.364, "formation_energy_eV_per_atom": -1.698, "structure_is_from": "our own calculations"}, {"formula": "CuF2", "space_group": "P2_1/c", "share_of_atoms": 0.136, "formation_energy_eV_per_atom": -1.855, "structure_is_from": "the Materials Project"}], "energy_above_that_mixture_meV_per_atom": 30}, "notes_on_the_results": {"notes": ["A learned potential took the first steps in at least one of the crystal's relaxations, and DFT finished the one that gave this structure. No distortion of lower symmetry was looked for, except any that an order of spins or orbitals brings, so the crystal may be unstable against one.", "The values with spin–orbit coupling rest on a further run, with no atom moved and the spins started along c. All the others leave it out. In our tests on six compounds, our DFT code and VASP differed by 0.01 eV per atom on average in the coupling's effect on the formation energy. The coupling's change in the states at the Fermi level is only rough, above all near a band's edge, since its tetrahedra aren't corrected for the bands' curvature.", "The crystal's relaxation began in space group C2/m with 11 atoms in the primitive cell, and didn't keep that symmetry.", "Through its 6 F, Cu shares edges with 2 Cu, and corners with 4 Au. Through its 6 F, Au shares corners with 8 Cu.", "The crystal's strongest bonds, judged by their lengths, formed layers before its relaxation, and now form a three-dimensional network. A bond that joins them, Cu–F, has shortened from 2.74 to 1.94 Å.", "Its Fermi level lies about 0.2 eV above a gap of about 0.9 eV, with 1 electron between them for every 11 atoms."]}, "run_times": {"relaxation_and_ground_state": ["The learned potential PET-MAD, first guess at the structure, which DFT may not use (11 atoms): 12 s on 4 vCPUs (Intel Xeon).", "Our DFT code, r²SCAN+rVV10 single point, 5 runs (11 atoms): from 9 s (120 k-points, light settings) to 21 s (120 k-points, spin-polarised, light settings) on 4 vCPUs (AMD EPYC), summing to 72 s.", "Our DFT code, r²SCAN+rVV10 single point, 27 runs (spin-polarised): from 6 s (11 atoms, 144 k-points, light settings) to 56 s (22 atoms, 350 k-points) on 16 vCPUs, summing to 5.4 min.", "Our DFT code, r²SCAN+rVV10 relaxation, 12 runs (spin-polarised): from 9 s (11 atoms, 144 k-points, 2 steps) to 94 s (11 atoms, 288 k-points, 19 steps) on 16 vCPUs (AMD EPYC), summing to 6.9 min.", "Our DFT code, r²SCAN+rVV10 single point, 4 runs (22 atoms, spin-polarised, light settings): from 17 s (60 k-points) to 36 s (72 k-points) on 16 vCPUs (AMD EPYC), summing to 1.8 min.", "Our DFT code, r²SCAN+rVV10 single point, 22 runs (spin-polarised): from 19 s (11 atoms, 192 k-points, light settings) to 3.7 min (11 atoms, 700 k-points) on 4 vCPUs (Intel Xeon), summing to 28 min.", "Our DFT code, r²SCAN+rVV10 single point, 3 runs (spin-polarised): from 54 s (22 atoms, 350 k-points) to 3.8 min (22 atoms, 780 k-points) on 16 vCPUs (Intel Xeon), summing to 6.8 min.", "Our DFT code, r²SCAN+rVV10 relaxation, 2 runs (11 atoms, 320 k-points, spin-polarised): 27 s (2 steps) and 37 s (7 steps) on 16 vCPUs (Intel Xeon).", "Our DFT code, r²SCAN+rVV10 single point with band energies, 2 runs (11 atoms, 700 k-points, spin-polarised): 59 s (bands at 59 k-points) and 2.3 min (bands at 819 k-points) on 16 vCPUs (Intel Xeon).", "Our DFT code, r²SCAN+rVV10 single point with density of states (11 atoms, 150 k-points, 1,200-point k-mesh for the density of states, spin-polarised): 39 s on 16 vCPUs (Intel Xeon).", "Our DFT code, r²SCAN+rVV10+SOC single point with density of states (11 atoms, 150 k-points, 1,200-point k-mesh for the density of states): 5.8 min on 16 vCPUs (Intel Xeon).", "Together these used 10 vCPU-hours."]}}